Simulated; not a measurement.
{"step": "Al(CH3CH(CH2)CH3)2* + RuCl4* → Al(CH3CH(CH2)CH3)2Cl* + RuCl3*", "abbreviations": {"CH3CH(CH2)CH3": "isobutyl, C4H9"}, "face": "RuAl(110)", "about": "Part of a network of reactions for the thermal atomic layer deposition of RuAl on itself. The slab was cut from the crystal at rev-vdW-DF2's lattice (a = 2.993 Å), and is 6.3 Å thick, with its lowest 50% of atoms held and Al and Ru outermost. In rev-vdW-DF2 its surface energy is 42% above that of the lowest face that was tried, (100), at chemical potentials midway between those of the film's equilibria with its two neighbouring solids. In rev-vdW-DF2's tests of this slab with Cl, CO and an adatom, a finer k-mesh than the energies' moved an energy of adsorption by up to 0.007 eV (0.4%), a wider cell (where the site was the same) by 0.01 eV (0.6%), and more held layers by 0.05 eV (2.7%), where the percentages are of those energies' mean size. The clean slab has no moment in rev-vdW-DF2, but r²SCAN+rVV10 has a magnetic state that is 1 meV an atom lower, which isn't used.", "method": "Plane-wave PAW DFT in our DFT code. rev-vdW-DF2 made the structures and vibrations, from starts that learned potentials proposed, and r²SCAN+rVV10, optB88-vdW and RPBE are single points on those structures. optB88-vdW is close kin to rev-vdW-DF2, so their agreement shows little, and RPBE has no dispersion, so it binds large fragments too weakly. A star marks what is adsorbed. Each fragment is alone in its cell on a clean face, where a film that grows is crowded and rough. Energies are electronic, with no zero-point energy unless they say so. The slab is Al56Ru56, with its lowest 56 atoms held, in a cell of 1.77 nm² by 25 Å, with a dipole correction. Its k-mesh is 2×2 shifted for structures and 3×3 shifted for energies, which are extrapolated from a Gaussian smearing of 0.2 eV. Each energy had a search for lower electronic states. rev-vdW-DF2's also tested for a magnet, and the other methods have spin only where it found one. Wavenumbers are with the slab held still, so by the reduced mass the stretch of a bond to one of its atoms is too low, by up to about half where that atom is much the lighter. Reactants and products are each at their lowest found, and apart, from runs that aren't among those timed here. For a metal complex that any cycle doses, a whole silane, H2, O2, O3 and N2O, that is only among the forms in which it lands from the gas. Atoms count as bonded within 1.22 times the sum of their covalent radii plus 0.1 Å, and hollows of different stacking aren't told apart.", "search": "The learned potential PET-MAD began 18 scans and 40 guesses with the bonds half made, and refined the lowest, which it also tried at 24 other places. Another learned potential climbed from 32 copies of the lowest tops. DFT tried 4 of the lowest paths, and a lower one may exist. Moves between sites and conformers are taken to be faster than the step. One calculator jumped between all these structures, which is the likely cause of any warning on its trajectory's energy.", "known_errors": ["Against 15 barriers of small molecules on Ru, Rh, Ir and NiAl, derived from measurements (three are those of functionals that match molecular beams, one of them RPBE), the mean absolute error was 0.41 eV (46% of the mean size) in rev-vdW-DF2, 0.50 (55%) in r²SCAN+rVV10, 0.35 (39%) in optB88-vdW and 0.16 (18%) in RPBE. On average rev-vdW-DF2 put the 7 from the gas 0.56 eV (77%) too low, the 5 splittings on the surface 0.29 eV (31%) too low and the 3 recombinations 0.28 eV (22%) too high. In rev-vdW-DF2, 29 differences between them of over 0.2 eV (0.87 on average) were 58% off, and 86% had the right sign. So rev-vdW-DF2 missed our pass mark (0.2 eV and 25%, with differences under 50% off and 85% right in sign). RPBE met it. Trends between faces are barely tested. No measured case had a halogen, a precursor or a large ligand, or was on Mo or a silicide.", "In all 26 whole reactions that were checked against tabulated enthalpies (of metal halides, carbonyls and RuO₄), all four methods put the way from the gaseous precursor to the film too far uphill, by a mean 1.6 to 1.9 eV a molecule (47% to 57% of the mean size). Their spread doesn't show this error, and how it's shared among the steps is unknown.", "A random 162 steps were searched again on PET-MAD alone, about three times as hard and from another seed. In rev-vdW-DF2 its top was over 0.1 eV lower (about 14% of a typical barrier) in 24, and that much higher in 11. Only 10 of the lower ones were converged saddles that lead to the products, and those were at most 0.5 eV lower.", "As a test of the program alone, VASP made r²SCAN+rVV10 single points on the same structures for 1099 steps of smaller fragments without spin. Its barriers differed from our DFT code's by a mean 0.004 eV (0.6% of their mean size), and by at most 0.03."], "outcome": "The top is a saddle that was converged on DFT's forces, with a negative curvature along its mode. DFT relaxations from its two sides gave the structures before and after it. Those could stop at 0.05 eV/Å, so either may be a shelf and no true minimum.", "top_above_the_reactants_eV": {"r²SCAN+rVV10": 0.81, "optB88-vdW": 0.82, "RPBE": 1.21}, "reaction_energy_eV": {"rev-vdW-DF2": 0.15, "r²SCAN+rVV10": 0.17, "optB88-vdW": 0.18, "RPBE": 0.38, "range": "0.23 eV, 105% of their mean size (0.03 eV without RPBE)", "signs": "agree"}, "rates": {"about": "By transition-state theory, at kT/h over the highest in free energy of the top and the two sides, with no tunnelling, diffusion or count of equivalent paths. Where two fragments meet, a constant is per site, and is to be multiplied by both coverages. The adsorbate's atoms vibrate harmonically on a rigid slab, with imaginary modes and those under 50 cm⁻¹ raised to that, which understates the entropy of what is loosely bound.", "°C": [200, 300, 400], "forward": {"rev-vdW-DF2_zero_point_change_to_the_top_eV": -0.02, "rev-vdW-DF2_prefactor_over_the_top_at_300_°C_per_s": "1.7e+12", "log10_rate_constant_per_s": {"rev-vdW-DF2": [3.9, 5.4, 6.4], "r²SCAN+rVV10": [3.9, 5.4, 6.4], "optB88-vdW": [3.7, 5.2, 6.3], "RPBE": [-0.4, 1.8, 3.3], "range": [4.3, 3.6, 3.1], "range_without_RPBE": [0.2, 0.2, 0.1]}}, "backward": {"rev-vdW-DF2_zero_point_change_to_the_top_eV": 0.01, "rev-vdW-DF2_prefactor_over_the_top_at_300_°C_per_s": "2.1e+12", "log10_rate_constant_per_s": {"rev-vdW-DF2": [5.3, 6.6, 7.4], "r²SCAN+rVV10": [5.4, 6.6, 7.5], "optB88-vdW": [5.4, 6.6, 7.4], "RPBE": [3.4, 4.9, 6.0], "range": [2.0, 1.7, 1.5], "range_without_RPBE": [0.1, 0.0, 0.1]}}}, "in_rev-vdW-DF2": {"apart": {"Al(CH3CH(CH2)CH3)2*": "Al to 2 Al and 2 Ru; C to 1 Ru", "RuCl4*": "Ru to 1 Al; Cl to 1 Ru (×4)", "Al(CH3CH(CH2)CH3)2Cl*": "Al to 1 Al and 2 Ru; C to 1 Ru; H to 1 Ru; Cl to 1 Ru", "RuCl3*": "Ru to 2 Al and 2 Ru; Cl to 1 Ru; Cl to 2 Ru (×2)"}, "along_the_path": {"before": {"eV_against_the_top_on_the_structures_mesh": -0.26, "parting_Ru28–Cl29_Å": 2.43, "forming_Al1–Cl29_Å": 3.11, "bonded": "Al to 1 Al and 2 Ru; C to 1 Ru; H to 1 Ru; Ru to 2 Al and 2 Ru; Cl to 1 Al and 1 Ru; Cl to 2 Ru; Cl to 1 Ru (×2)"}, "top": {"eV_against_the_top_on_the_structures_mesh": 0.0, "parting_Ru28–Cl29_Å": 3.01, "forming_Al1–Cl29_Å": 2.64, "bonded": "Al to 1 Al and 2 Ru; C to 1 Ru; H to 1 Ru; Ru to 2 Al and 2 Ru; Cl to 1 Ru (×3); Cl to 2 Ru"}, "after": {"eV_against_the_top_on_the_structures_mesh": -0.6, "parting_Ru28–Cl29_Å": 4.65, "forming_Al1–Cl29_Å": 2.27, "bonded": "Al to 1 Al and 2 Ru; C to 1 Ru; H to 1 Ru; Ru to 2 Al and 2 Ru; Cl to 1 Ru (×3); Cl to 2 Ru"}}, "at_the_top": {"bonds_to_the_slab_Å": {"Al1–Ru(s)": [2.45, 2.65], "Al1–Al(s)": [2.68], "C15–Ru(s)": [2.32], "H19–Ru(s)": [1.96], "Ru28–Al(s)": [2.44, 2.68], "Ru28–Ru(s)": [2.84, 2.89], "Cl29–Ru(s)": [2.48], "Cl30–Ru(s)": [2.46, 2.53], "Cl31–Ru(s)": [2.48], "Cl32–Ru(s)": [2.41]}, "own_bonds_Å": {"Al1–C2": 1.99, "C2–C5": 1.54, "C5–C7": 1.53, "C5–C11": 1.53, "Al1–C15": 2.31, "C15–C18": 1.55, "C18–H19": 1.15, "C18–C20": 1.52, "C18–C24": 1.53, "Al1–Cl29": 2.64, "Ru28–Cl30": 2.36, "Ru28–Cl31": 2.44, "Ru28–Cl32": 2.35}, "bader_charge_e": -1.3, "bader_charges_e": {"Al1": 1.88, "C2": -0.66, "C5": 0.08, "C7": 0.0, "C11": 0.03, "C15": -0.4, "C18": 0.08, "C20": 0.02, "C24": 0.02, "Ru28": -0.05, "Cl29": -0.61, "Cl30": -0.46, "Cl31": -0.48, "Cl32": -0.46}, "work_function_eV": {"clean": 4.91, "with_it": 4.55}, "d_band_centre_of_the_bonded_atoms_when_clean_eV": -0.83, "largest_move_of_a_slab_atom_Å": 0.25, "wavenumbers_cm-1": "130i 49 52 56 65 70 72 87 93 100 121 135 144 148 151 156 167 171 177 182 198 201 209 214 216 237 256 260 269 273 298 311 355 359 383 408 410 430 512 609 635 656 793 799 856 861 914 931 937 939 989 1008 1040 1041 1117 1125 1144 1147 1178 1209 1218 1231 1269 1282 1294 1344 1354 1363 1386 1391 1401 1419 1427 1430 1438 1442 1444 1448 2431 2571 2665 2751 2916 2922 2923 2926 2937 2946 2980 2987 2990 2992 3003 3004 3006 3012", "structure_Å": "Al1 0.00 0.00 2.09; C2 0.73 -1.00 3.65; H3 1.10 -0.24 4.36; H4 -0.08 -1.53 4.18; C5 1.86 -2.01 3.35; H6 2.49 -1.64 2.51; C7 1.29 -3.37 2.93; H8 0.62 -3.79 3.70; H9 0.62 -3.25 2.02; H10 2.08 -4.10 2.73; C11 2.79 -2.20 4.56; H12 3.24 -1.24 4.85; H13 3.60 -2.91 4.33; H14 2.22 -2.58 5.42; C15 -2.30 -0.07 2.36; H16 -2.87 0.87 2.30; H17 -1.68 0.16 3.29; C18 -3.25 -1.19 2.82; H19 -3.83 -1.59 1.91; C20 -2.57 -2.41 3.44; H21 -2.16 -2.14 4.43; H22 -1.76 -2.79 2.82; H23 -3.30 -3.22 3.59; C24 -4.35 -0.64 3.74; H25 -3.89 -0.23 4.65; H26 -5.05 -1.43 4.03; H27 -4.92 0.16 3.24; Ru28 4.90 1.71 1.95; Cl29 1.94 1.74 2.50; Cl30 4.64 4.05 2.09; Cl31 7.30 1.95 2.28; Cl32 5.28 -0.55 2.44; Al(s) 0.96 -1.11 -0.15; Ru(s) 1.05 1.52 0.20; Ru(s) -1.52 -0.26 0.19; Ru(s) -3.93 -1.93 -0.01; Al(s) 5.90 2.34 -0.18; Al(s) 3.45 0.68 -0.05; Ru(s) 3.47 3.30 0.07; Ru(s) 5.80 -0.31 0.10; Ru(s) 5.82 5.00 0.06; Ru(s) 8.31 1.49 0.07"}}, "notes": ["Whatever has over nine atoms other than H is in a wider cell than the rest. Each energy is taken against its own cell's clean slab."], "run_times": ["a search for a fragment's poses with the learned potential PET-MAD (139 atoms): 1,523 s on 16 vCPUs (Intel Xeon).", "a search for a step's saddles with the learned potential PET-MAD (144 atoms): 3,901 s on 16 vCPUs (AMD EPYC).", "rev-vdW-DF2 search for a saddle and its ends in our DFT code, with the learned potential PET-MAD choosing the steps, 2 runs (144 atoms): 1,323 to 2,739 s each on 16 vCPUs (AMD EPYC, Intel Xeon).", "rev-vdW-DF2 relaxation of a slab in our DFT code (112 atoms): 59 s on 16 vCPUs (Intel Xeon).", "rev-vdW-DF2 single point on a slab in our DFT code, with a search for lower electronic states, 3 runs (112 to 144 atoms): 43 to 1,091 s each on 16 vCPUs (AMD EPYC, Intel Xeon).", "r²SCAN+rVV10 single point on a slab in our DFT code, with a search for lower electronic states, 2 runs (112 to 144 atoms): 177 to 637 s each on 16 vCPUs (AMD EPYC, Intel Xeon).", "optB88-vdW single point on a slab in our DFT code, with a search for lower electronic states, 2 runs (112 to 144 atoms): 207 to 302 s each on 16 vCPUs (Intel Xeon).", "RPBE single point on a slab in our DFT code, with a search for lower electronic states, 2 runs (112 to 144 atoms): 69 to 104 s each on 16 vCPUs (AMD EPYC, Intel Xeon).", "searches for saddles and their ends with a learned potential, and not DFT (144 atoms): 37 s on one shared H100.", "rev-vdW-DF2 force constants of an adsorbate by finite differences in our DFT code, 6 runs (144 atoms): 678 to 1,224 s each on 16 vCPUs (AMD EPYC, Intel Xeon)."]}